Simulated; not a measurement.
{"formula": "RbCr3O8", "space_group": "C2/m", "property": "magnetic ground state among collinear orders", "method": {"name": "r²SCAN+U (U = 1 eV on Cr)", "program": "dft", "known_error": "On oxides and halides with a U in our tests, it told rightly whether a magnet has a net moment or is an antiferromagnet in 158 of 184, missed measured ordered moments by 0.3 μB on average, and gave an order to 10 of 11 that really have none."}, "notes": ["The moments are spins alone, and a site's is that within a sphere whose radius is about 0.4 of its atom's shortest bond.", "A label such as Cr1 counts that element's sites, in the structure's order.", "In our tests on oxides, the gap in r²SCAN with a U missed measured ones by 0.5 eV on average, and was about as often too wide as too narrow."], "caution": "Some of these results are doubtful; see the notes after them.", "values": {"magnetic_order": "antiferromagnetic", "kind_of_order_is_decided_in_this_method": true, "net_moment_μB_per_formula_unit": 0.0, "site_moments_μB": {"Cr1": [2.3, -2.3], "Cr2": [0.05, -0.05], "O1": [0.03, -0.03]}, "list_of_orders": [{"order": "the ground state's order (spins opposed in half of the Cr1–Cr1 pairs at 5.10 Å and all at 8.02 Å)", "energy_meV_per_magnetic_atom": -6.7}, {"order": "spins opposed in half of the Cr1–Cr1 pairs at 5.10 Å and none at 8.02 Å", "energy_meV_per_magnetic_atom": -6.7}, {"order": "parallel spins", "energy_meV_per_magnetic_atom": 0}, {"order": "spins opposed in none of the Cr1–Cr1 pairs at 5.10 Å and all at 8.02 Å", "energy_meV_per_magnetic_atom": 0.0}, {"order": "spins opposed in all of the Cr1–Cr1 pairs at 5.10 Å and none at 8.02 Å", "energy_meV_per_magnetic_atom": 7.2}]}, "structure": {"cell": {"a": 8.615, "b": 5.45, "c": 8.016, "beta": 95.84}, "sites": [["Rb", "2a", 0, 0, 0], ["Cr", "2c", 0, 0, 0.5], ["Cr", "4i", 0.3755, 0, 0.6953], ["O", "4i", 0.2248, 0, 0.5534], ["O", "4i", 0.3232, 0, 0.881], ["O", "8j", 0.0175, 0.2495, 0.3273]], "relaxed_in": "r²SCAN+U (U = 1 eV on Cr)", "starting_structure": "a calculated one from the Materials Project"}, "ground_state": {"method": "r²SCAN+U", "program": "dft", "energy_above_hull_meV_per_atom": 0}, "notes_on_the_results": {"notes": ["By their coarse meshes of k-points, the list's energies can be several meV off.", "Spins are opposed in half of the Cr1–Cr1 pairs at 5.10 Å and in all at 5.45 Å. The spins form alternating (1 1 −1) layers, 4.1 Å apart.", "This is the lowest state found from seven collinear starts. The list's distances and energies, per magnetic atom, are from rougher runs with fewer k-points, on the structure relaxed from parallel spins. With the full k-points, and relaxed only where that promised a gain, this state lies 6.7 meV per magnetic atom below parallel spins. The list leaves out further states, from +7.3 up. The atoms that count as magnetic here are 1/3 of the Cr."]}}